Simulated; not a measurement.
{"formula": "Pb2FePuO8", "space_group": "Cmmm", "property": "altermagnetism and spin splitting", "method": {"name": "r²SCAN+U (U = 2.5 eV on Fe and 1 eV on Pu)", "program": "dft", "known_error": "Its classing of a given order agreed with a second analysis for all 137 antiferromagnets in our tests, so it is as sure as the calculated order and structure."}, "notes": ["These values belong to the calculated collinear order, which may well not be the real one, and another order would have others.", "The values leave out spin–orbit coupling.", "The remaining notes are on the crystal's structure and ground state.", "The moments on plutonium are the spins alone, without the orbital moment, which opposes the spin and is usually as large or larger. The real moments on plutonium, and their order, may be quite different, or they may vanish.", "In our tests on oxides, the gap in r²SCAN with a U missed measured ones by 0.5 eV on average, and was about as often too wide as too narrow.", "r²SCAN+U can choose the wrong magnetic order, or give one to a crystal that really has none."], "values": {"is_altermagnet": false, "largest_spin_moment_within_a_sphere_μB": 4.02}, "structure": {"cell": {"a": 6.994, "b": 6.973, "c": 6.577}, "sites": [["Pb", "4k", 0, 0, 0.2397], ["Fe", "2b", 0.5, 0, 0], ["Pu", "2c", 0.5, 0, 0.5], ["O", "4g", 0.2088, 0, 0], ["O", "4h", 0.1924, 0, 0.5], ["O", "8n", 0, 0.3141, 0.243]], "relaxed_in": "r²SCAN+U (U = 2.5 eV on Fe and 1 eV on Pu)", "starting_structure": "a calculated one from the Alexandria database"}, "ground_state": {"method": "r²SCAN+U", "program": "dft", "energy_above_hull_meV_per_atom": 86, "magnetic_order": "antiferromagnetic"}, "notes_on_the_results": {"notes": ["In the calculated order, spins are opposed in all of the Fe–Pu pairs at 3.29 Å. The real crystal's pattern can be another.", "It isn't an altermagnet, since a translation takes one spin's atoms to the other's, which makes the two spins' bands the same at every k-point. None of the orders that were searched is one."]}}